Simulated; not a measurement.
{"formula": "NbCrCo", "space_group": "Amm2", "property": "a calculation that gave no result", "of": {"calculation": "magnetocrystalline anisotropy", "settings": {"functional": "r2SCAN", "self-consistent": false}}, "method": {"name": "magnetocrystalline anisotropy, for the crystal as relaxed in r²SCAN", "program": "dft"}, "notes": ["The remaining notes are on the crystal's structure and ground state.", "r²SCAN puts the magnetic metals Cr, Fe and Co too low in energy beside many of their compounds, so one that has been made can seem unstable, most of all where that element is among its competing phases.", "r²SCAN can give a metal moments that are too large, or that the real one lacks, and can choose the wrong order."], "caution": "The crystal's structure or ground state is in some doubt; see the notes after the results.", "structure": {"cell": {"a": 7.981, "b": 4.808, "c": 8.348}, "sites": [["Nb", "4c", 0.191, 0, 0], ["Nb", "4c", 0.3155, 0, 0.332], ["Cr", "2a", 0, 0, 0.4953], ["Cr", "2b", 0.5, 0, 0.8294], ["Cr", "4d", 0, 0.244, 0.2509], ["Co", "4c", 0.2502, 0, 0.6645], ["Co", "4e", 0.5, 0.246, 0.0797]], "relaxed_in": "r²SCAN", "starting_structure": "a calculated one, made by putting other elements into a structure from the Materials Project or the Crystallography Open Database and relaxing it with the learned potential PET-OMat"}, "ground_state": {"method": "r²SCAN", "program": "dft", "energy_above_hull_meV_per_atom": 121, "magnetic_order": "ferromagnetic", "kind_of_order_is_decided_in_this_method": false}, "notes_on_the_results": {"notes": ["The anisotropy is not settled, since the spins' response to spin–orbit coupling comes out unstable. An unstable response may be the method's fault, or the calculated collinear order may be no minimum.", "The remaining notes are on the crystal's structure and ground state.", "The magnetic order is undecided, since the lowest states are too close to rank with confidence."]}, "run_times": {"this_calculation": ["r²SCAN single point with force-theorem magnetic anisotropy, stopped by an error, 3 runs (12 atoms, 256 k-points, spin-polarised): 1.7 to 3.6 min each on 16 vCPUs (AMD EPYC), summing to 7.0 min."]}}